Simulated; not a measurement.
{"formula": "K3MgMn2Cl9", "space_group": "P-3m1", "property": "orbital make-up of the electronic states", "method": {"name": "r²SCAN+U+rVV10 (U = 1.7 eV on Mn), with Löwdin's projections of the states", "program": "our DFT code", "known_error": "In our tests on eleven compounds of Cr to Ni, VASP's U, which acts on other orbitals than our DFT code's, gave the d states 1 to 9 points more of the valence edge, in one made the lowest empty state another band's, and moved the d states' centre up by up to 0.4 eV and the anion's p down by up to 0.6 in the five where those were compared, while another choice of orbitals often changes a share by 10 to 60% of itself."}, "notes": ["Our DFT code projects the states on free atoms' orbitals, made orthogonal by Löwdin's method, and our own script averages over energy, so counts and shares are approximate.", "A shell's centre is the mean energy of the middle 80% of its filled states, over all its element's atoms, and its marks are the means around their 10% and 90% points. Its count includes its share of the bonds, so a formally empty shell has one too.", "Energies are from the valence-band top, and states are counted down to −12 eV, or −17 for K 3p and Cl 3p. A shell may have gaps between its marks, so its centre is a mean and needn't be a level. Weight in a distant band can pull a mark far out, and the centre too.", "The U lowers the filled states of the shell that it acts on and raises the empty ones, so these figures depend on its size.", "The shares of the highest filled and the lowest empty state are means over any states that are degenerate with them. Those within 0.3 eV can differ, since a flatter band nearby can outweigh that state.", "The rest of the states lies in shells that aren't named, such as most elements' outer s, or in no orbital, as between the atoms. At the lowest empty state it is so large that the named shells are a poor description. Most metals' empty p shells aren't projected on, so their neighbours' counts and shares take in part of that weight.", "The remaining notes are on the crystal's structure and ground state.", "In our tests on five chlorides and bromides, the gap in r²SCAN with a U was up to 1.5 eV too narrow.", "r²SCAN+U+rVV10 can choose the wrong magnetic order, or give one to a crystal that really has none."], "values": {"filled_shells": {"K 3p": {"electrons_per_atom": 6.0, "centre_eV": -12.11, "lower_mark_eV": -12.1, "upper_mark_eV": -12.1}, "Mn 3d": {"electrons_per_atom": 5.2, "centre_eV": -2.45, "lower_mark_eV": -3.9, "upper_mark_eV": -0.3}, "Cl 3p": {"electrons_per_atom": 5.7, "centre_eV": -1.93, "lower_mark_eV": -3.7, "upper_mark_eV": -0.7}}, "shares_within_0.3_eV_of_the_valence_band_top_percent": {"Cl 3p": 58, "Mn 3d": 39, "the rest": 3}, "shares_within_0.3_eV_of_the_conduction_band_bottom_percent": {"Mn 3d": 89, "Cl 3p": 3, "the rest": 8}, "shares_of_the_highest_filled_state_percent": {"Cl 3p": 60, "Mn 3d": 38, "the rest": 2}, "shares_of_the_lowest_empty_state_percent": {"Mn 3d": 23, "Cl 3p": 1, "the rest": 76}}, "structure": {"cell": {"a": 7.038, "c": 8.62}, "sites": [["K", "1a", 0, 0, 0], ["K", "2d", "1/3", "2/3", 0.3336], ["Mg", "1b", 0, 0, 0.5], ["Mn", "2d", "1/3", "2/3", 0.8319], ["Cl", "3e", 0.5, 0, 0], ["Cl", "6i", 0.1655, 0.8345, 0.6652]], "relaxed_in": "r²SCAN+U+rVV10 (U = 1.7 eV on Mn)", "starting_structure": "a calculated one from the Alexandria database"}, "ground_state": {"method": "r²SCAN+U+rVV10", "program": "our DFT code", "energy_above_hull_meV_per_atom": 29, "magnetic_order": "antiferromagnetic"}, "notes_on_the_results": {"notes": ["The highest energy at which K 3p holds most of the states is −12.04 eV, and the next band begins 6.90 eV above that."]}, "run_times": {"this_property": ["Our DFT code, r²SCAN+U+rVV10 single point with density of states (15 atoms, 48 k-points, 567-point k-mesh for the density of states, spin-polarised): 1.9 min on 16 vCPUs (Intel Xeon)."]}}